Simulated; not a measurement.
{"material": "amorphous SiO₂/largely crystalline HfO₂ with an oxide layer of 75% Ac and 25% Ce", "family": "dipole layers between amorphous silica and largely crystalline hafnia", "design": {"dopant": "Ac", "codopant": "Ce", "share": 25}, "added_cations_1e14_per_cm2": {"Ac": 5.44, "Ce": 1.81}, "method": "Learned potentials made this structure. NEP89 quenched the two films, and PET-MAD relaxed them, and then, with every mass set to 25 u, melted the middle of the stack at 5000 K, held it at 3200 K for 4.5 ps, cooled it to 1400 K in 9 ps and then to 100 K, and relaxed it. r²SCAN at 500 eV (PAW, Γ point, dipole correction) then relaxed it for up to 12 steps, towards 0.12 eV/Å. Atoms tagged 0 stayed where the potentials put them, and those tagged 2 moved as one body. The undoped stacks' and crystalline oxides' values were calculated beforehand in the DFT code, with the same PAW files. A threshold shift is the vacuum step of a blank, which is the same stack with a layer of HfO₂, less this stack's.", "check_against_measurements": "This method missed its check: for six elements, differences between mean shifts were 0.32 V off, where 0.25 was allowed and predicting no change gives 0.44. That supports a large change's direction, and not its size. The other quantities are unchecked. No measured shift was compared for Ac. No measured shift was compared for Ce.", "limits": "There is no silicon channel, gate metal or fixed charge, and the layer was put at the interface by hand. The potentials have no explicit long-range electrostatics. PET-MAD's energies favour large dipoles more than r²SCAN's do, so it probably exaggerates differences between layers. The slab's free faces can set its gap. The melt's height is fixed by an assumed volume for each oxide, which the added thickness mostly repeats.", "note": "This is one small glass. Its step scatters from glass to glass by 0.6 to 1.2 V, depending on the layer, so only the mean of many is a prediction. A state's shares are as the DFT code divides it among the atoms, and another division would give other shares.", "zero_of_the_shifts": "The blank only adds HfO₂ to HfO₂, which should shift nothing, yet its vacuum step lies 0.26 ± 0.05 V from that of the stack with no layer, for an unknown cause. So the zero of these shifts is unsure by about that much, and those from the blank were mostly more negative than the measured ones.", "threshold_shift_of_all_cells_V": {"mean": -0.518, "standard_error": 0.067, "cells": 126, "mean_from_the_stack_with_no_layer": -0.249}, "r2SCAN": {"vacuum_step_hafnia_less_silica_eV": -0.589, "slab_gap_eV": 1.392, "highest_filled_state_shares": {"Si": 0.0, "O": 0.94, "Hf": 0.03, "Ce": 0.0, "Ac": 0.02}, "lowest_empty_state_shares": {"Si": 0.0, "O": 0.03, "Hf": 0.0, "Ce": 0.97, "Ac": 0.0}, "threshold_shift_V": -1.244, "largest_force_left_eV_per_angstrom": 0.108, "dopants": {"Ac": {"effective_coordination_number": 5.51, "oxygen_bond_angstrom": 2.51, "share_of_its_oxygens_on_Si": 0.55, "share_of_its_oxygens_on_Hf": 0.52}, "Ce": {"effective_coordination_number": 4.74, "oxygen_bond_angstrom": 2.199, "share_of_its_oxygens_on_Si": 0.67, "share_of_its_oxygens_on_Hf": 0.22}}, "Si_O_Si_bridges": 40, "oxygens_on_one_Si": 16, "O_O_bonds": 0}, "structure_from_the_learned_potentials": {"cell_angstrom": [10.5, 10.5, 30.0], "elements": "Si O O O O Si O Si O O O O O O O O Si O O O O Si Si O Si Si Si Si O O O O O O O O O Si O O O Si Si O O O Si O Si Si Si Si O O Si O O O O O O O Si Si O O Si Si O Si O O Hf O O O Hf O O Hf O Hf Hf Hf O O O Hf Hf Hf O O O O O O O O O O O Hf O Hf Hf O O O Hf Hf O Hf O Hf O O O O O Hf Hf O O O O O Hf O O O O Hf Hf O Hf O O O O O O O Hf Hf Ce O O Ac O O O O O O Ac O O Ce Ac Ac O Ac O Ac O", "tags": "111110011001101000000000011101110111111111001001100110110110101100000001212111111121211212121212122122221121111111212222212221112212211122221222111111111111111111111", "positions_angstrom": [[2.504, 9.877, 11.244], [2.408, 6.073, 17.146], [8.661, 2.224, 14.049], [2.294, 8.264, 11.383], [3.949, 10.318, 10.616], [8.188, 0.898, 6.995], [1.486, 5.811, 5.346], [7.814, 1.216, 13.065], [1.226, 6.081, 12.517], [5.612, 6.841, 7.342], [10.018, 4.666, 8.605], [8.713, 3.613, 10.592], [0.139, 5.496, 14.876], [2.063, 1.444, 7.966], [8.655, 8.807, 10.639], [3.98, 1.221, 6.017], [5.26, 0.381, 6.588], [0.76, 6.857, 7.661], [5.217, 0.581, 8.189], [10.128, 4.132, 6.099], [8.543, 2.496, 7.322], [6.962, 6.324, 8.141], [1.515, 7.2, 6.255], [6.756, 0.891, 6.183], [4.861, 9.972, 9.297], [2.275, 6.586, 11.32], [9.555, 2.202, 10.793], [1.896, 1.982, 15.473], [9.312, 0.175, 6.021], [2.975, 2.674, 11.857], [6.625, 7.618, 11.951], [1.99, 2.588, 16.966], [3.102, 7.544, 6.469], [8.942, 7.811, 13.162], [8.114, 10.235, 13.667], [2.048, 0.321, 12.572], [6.272, 9.49, 9.902], [1.711, 2.024, 12.556], [1.431, 10.38, 10.174], [10.24, 1.631, 9.432], [6.738, 5.407, 9.482], [8.228, 8.76, 14.331], [1.259, 4.335, 6.059], [4.125, 8.691, 8.604], [1.642, 5.921, 9.931], [7.865, 5.227, 7.276], [2.407, 1.551, 6.336], [8.625, 6.091, 11.257], [1.41, 6.181, 14.132], [0.943, 5.465, 8.482], [9.067, 4.085, 7.354], [7.734, 9.159, 9.317], [6.674, 4.452, 11.931], [0.387, 9.993, 7.885], [8.21, 7.644, 11.699], [0.853, 0.731, 15.438], [1.448, 0.438, 5.64], [8.476, 1.25, 11.549], [7.328, 3.036, 16.874], [7.754, 7.709, 8.574], [0.287, 2.439, 11.84], [8.077, 10.421, 8.34], [7.631, 4.866, 10.717], [3.539, 5.569, 16.12], [0.643, 8.482, 5.702], [5.111, 9.277, 6.264], [0.287, 9.986, 6.262], [4.492, 8.036, 7.147], [2.027, 2.975, 5.602], [0.948, 0.635, 8.886], [1.867, 4.512, 7.562], [6.272, 1.641, 13.117], [8.575, 9.685, 23.116], [3.828, 7.837, 18.864], [4.694, 9.678, 24.602], [5.98, 9.556, 20.108], [10.096, 0.999, 20.412], [3.657, 1.055, 18.857], [9.062, 1.416, 18.72], [2.362, 6.094, 19.326], [4.067, 8.709, 13.88], [4.842, 8.062, 20.589], [0.74, 0.924, 24.213], [2.576, 9.616, 18.615], [7.46, 0.936, 22.832], [0.877, 6.112, 20.797], [8.846, 6.177, 21.012], [5.992, 0.931, 24.226], [6.383, 4.785, 16.553], [3.332, 6.169, 23.121], [3.502, 9.698, 20.905], [1.885, 9.671, 24.64], [6.817, 0.084, 16.305], [4.694, 6.173, 24.603], [3.588, 6.126, 20.974], [1.886, 6.169, 24.64], [6.816, 8.081, 14.719], [7.139, 6.185, 24.654], [1.889, 2.67, 24.639], [1.253, 7.998, 19.243], [4.744, 4.429, 22.638], [0.742, 7.922, 24.217], [4.74, 0.926, 22.64], [0.741, 4.422, 24.216], [2.248, 2.674, 19.16], [3.364, 1.379, 15.013], [4.697, 2.681, 24.595], [6.756, 4.873, 14.615], [7.538, 2.746, 19.239], [10.156, 7.812, 20.526], [9.13, 8.886, 15.665], [5.0, 0.924, 20.434], [4.831, 6.573, 16.004], [10.28, 4.391, 20.528], [9.987, 0.936, 22.629], [3.572, 2.656, 20.915], [9.992, 7.93, 22.633], [4.744, 7.921, 22.644], [9.944, 9.685, 24.587], [5.991, 4.431, 24.228], [8.577, 6.185, 23.121], [6.081, 6.4, 20.386], [7.462, 7.933, 22.836], [7.14, 2.682, 24.648], [7.137, 9.683, 24.645], [9.359, 9.666, 20.906], [4.943, 4.404, 20.498], [6.127, 2.748, 20.789], [2.213, 0.921, 22.825], [9.946, 6.18, 24.594], [8.878, 4.444, 19.033], [8.575, 2.686, 23.117], [3.33, 9.672, 23.123], [1.198, 0.534, 19.265], [7.708, 6.052, 19.273], [8.813, 2.676, 20.962], [9.989, 4.433, 22.632], [2.218, 7.92, 22.831], [7.462, 4.438, 22.837], [2.214, 4.421, 22.826], [0.861, 2.656, 20.655], [9.948, 2.681, 24.589], [5.993, 7.929, 24.23], [3.33, 2.673, 23.118], [5.175, 7.091, 13.419], [1.444, 9.167, 16.999], [3.919, 9.786, 16.91], [4.796, 3.417, 13.044], [6.28, 4.436, 18.805], [7.379, 6.374, 17.252], [6.244, 1.281, 18.826], [2.871, 5.504, 14.587], [1.105, 4.472, 18.944], [3.742, 6.112, 11.822], [8.855, 4.532, 13.607], [1.489, 2.753, 14.048], [1.401, 7.695, 14.692], [2.5, 9.597, 15.108], [8.984, 0.963, 16.323], [0.004, 7.273, 16.854], [3.591, 4.338, 19.024], [5.056, 1.58, 16.785], [4.404, 4.154, 16.259], [6.033, 8.542, 17.067], [9.006, 7.606, 18.873]]}, "structure_after_r2SCAN": {"cell_angstrom": [10.5, 10.5, 30.0], "elements": "Si O O O O Si O Si O O O O O O O O Si O O O O Si Si O Si Si Si Si O O O O O O O O O Si O O O Si Si O O O Si O Si Si Si Si O O Si O O O O O O O Si Si O O Si Si O Si O O Hf O O O Hf O O Hf O Hf Hf Hf O O O Hf Hf Hf O O O O O O O O O O O Hf O Hf Hf O O O Hf Hf O Hf O Hf O O O O O Hf Hf O O O O O Hf O O O O Hf Hf O Hf O O O O O O O Hf Hf Ce O O Ac O O O O O O Ac O O Ce Ac Ac O Ac O Ac O", "tags": "111110011001101000000000011101110111111111001001100110110110101100000001212111111121211212121212122122221121111111212222212221112212211122221222111111111111111111111", "positions_angstrom": [[2.499, 9.84, 11.212], [2.665, 5.922, 16.972], [8.734, 2.152, 13.865], [2.277, 8.233, 11.312], [3.939, 10.307, 10.595], [8.188, 0.898, 6.995], [1.486, 5.811, 5.346], [7.869, 1.124, 12.931], [1.355, 5.976, 12.447], [5.612, 6.841, 7.342], [10.018, 4.666, 8.605], [8.692, 3.568, 10.55], [0.398, 5.388, 14.827], [2.063, 1.444, 7.966], [8.74, 8.798, 10.573], [3.98, 1.221, 6.017], [5.26, 0.381, 6.588], [0.76, 6.857, 7.661], [5.217, 0.581, 8.189], [10.128, 4.132, 6.099], [8.543, 2.496, 7.322], [6.962, 6.324, 8.141], [1.515, 7.2, 6.255], [6.756, 0.891, 6.183], [4.861, 9.972, 9.297], [2.358, 6.564, 11.254], [9.548, 2.168, 10.725], [2.117, 1.919, 15.316], [9.312, 0.175, 6.021], [2.97, 2.594, 11.697], [6.735, 7.551, 11.787], [2.31, 2.485, 16.81], [3.102, 7.544, 6.469], [9.062, 7.722, 13.041], [8.256, 10.153, 13.515], [2.039, 0.273, 12.528], [6.282, 9.497, 9.894], [1.73, 1.975, 12.456], [1.425, 10.372, 10.159], [10.254, 1.653, 9.359], [6.718, 5.392, 9.454], [8.346, 8.688, 14.198], [1.259, 4.335, 6.059], [4.125, 8.691, 8.604], [1.679, 5.902, 9.889], [7.865, 5.227, 7.276], [2.407, 1.551, 6.336], [8.714, 6.04, 11.109], [1.63, 6.095, 14.05], [0.943, 5.465, 8.482], [9.067, 4.085, 7.354], [7.746, 9.16, 9.318], [6.686, 4.478, 11.91], [0.387, 9.993, 7.885], [8.325, 7.582, 11.588], [1.094, 0.659, 15.304], [1.448, 0.438, 5.64], [8.503, 1.142, 11.396], [7.558, 2.945, 16.726], [7.754, 7.709, 8.574], [0.278, 2.417, 11.785], [8.077, 10.421, 8.34], [7.619, 4.846, 10.682], [3.808, 5.454, 15.951], [0.643, 8.482, 5.702], [5.111, 9.277, 6.264], [0.287, 9.986, 6.262], [4.492, 8.036, 7.147], [2.027, 2.975, 5.602], [0.948, 0.635, 8.886], [1.867, 4.512, 7.562], [6.324, 1.502, 12.968], [8.906, 9.558, 22.928], [4.06, 7.71, 18.677], [5.025, 9.552, 24.414], [6.229, 9.369, 19.76], [10.358, 0.876, 20.212], [3.922, 0.911, 18.688], [9.317, 1.286, 18.534], [2.637, 5.962, 19.14], [4.165, 8.553, 13.665], [5.097, 7.923, 20.394], [1.071, 0.797, 24.025], [2.817, 9.486, 18.409], [7.791, 0.81, 22.645], [1.16, 5.988, 20.595], [9.143, 6.047, 20.834], [6.323, 0.804, 24.038], [6.679, 4.726, 16.352], [3.663, 6.042, 22.934], [3.83, 9.578, 20.757], [2.216, 9.544, 24.452], [6.987, -0.002, 16.086], [5.026, 6.046, 24.416], [3.873, 6.006, 20.785], [2.218, 6.042, 24.452], [6.909, 8.042, 14.54], [7.471, 6.058, 24.466], [2.221, 2.543, 24.452], [1.515, 7.89, 19.064], [5.076, 4.302, 22.45], [1.074, 7.795, 24.029], [5.072, 0.8, 22.453], [1.073, 4.295, 24.028], [2.531, 2.541, 19.017], [3.557, 1.355, 14.745], [5.028, 2.554, 24.407], [7.172, 4.926, 14.492], [7.808, 2.63, 19.034], [10.435, 7.697, 20.347], [9.247, 8.778, 15.531], [5.286, 0.791, 20.225], [5.092, 6.462, 15.887], [10.559, 4.262, 20.333], [10.318, 0.809, 22.441], [3.872, 2.522, 20.728], [10.323, 7.803, 22.445], [5.076, 7.794, 22.456], [10.276, 9.558, 24.399], [6.322, 4.304, 24.04], [8.909, 6.058, 22.934], [6.363, 6.29, 20.236], [7.794, 7.806, 22.648], [7.471, 2.556, 24.46], [7.468, 9.556, 24.457], [9.628, 9.546, 20.744], [5.247, 4.288, 20.305], [6.419, 2.632, 20.605], [2.545, 0.795, 22.637], [10.277, 6.053, 24.407], [9.16, 4.335, 18.846], [8.907, 2.559, 22.929], [3.662, 9.546, 22.935], [1.473, 0.393, 19.112], [7.985, 5.933, 19.114], [9.098, 2.556, 20.773], [10.32, 4.306, 22.444], [2.549, 7.793, 22.644], [7.793, 4.311, 22.65], [2.545, 4.294, 22.639], [1.138, 2.52, 20.483], [10.279, 2.554, 24.401], [6.324, 7.802, 24.043], [3.661, 2.546, 22.93], [5.364, 6.98, 13.296], [1.65, 9.086, 16.822], [4.111, 9.693, 16.696], [4.808, 3.263, 12.969], [6.565, 4.354, 18.646], [7.683, 6.285, 17.103], [6.506, 1.165, 18.64], [3.129, 5.441, 14.412], [1.391, 4.324, 18.774], [3.851, 6.139, 11.684], [9.21, 4.45, 13.368], [1.579, 2.728, 13.947], [1.607, 7.619, 14.557], [2.697, 9.522, 14.958], [9.159, 0.892, 16.094], [0.183, 7.175, 16.71], [3.882, 4.214, 18.843], [5.243, 1.51, 16.608], [4.688, 4.041, 15.958], [6.318, 8.483, 17.011], [9.249, 7.518, 18.736]]}, "run_times": ["melt and quench of 2 cells with the learned potential PET-MAD, 64 runs (165 atoms): 2,107 to 7,137 s each on 4 vCPUs (AMD EPYC, Intel Xeon).", "r²SCAN relaxation, 128 runs (165 atoms): 450 to 18,720 s each on 16 vCPUs (AMD EPYC, Intel Xeon).", "HSE06 single point, 4 runs (165 atoms): 809 to 3,202 s each on 16 vCPUs (AMD EPYC, Intel Xeon)."]}